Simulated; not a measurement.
{"formula": "SrZn", "space_group": "Cmcm", "property": "relaxed structure and formation energy", "method": {"name": "r²SCAN", "program": "dft", "known_error": "On alloys and other crystals with few anions or none in our tests, it missed measured formation enthalpies by 0.05 eV per atom and volumes by 1.5% on average. Its competing phases and elements may have used any of our builds. Put on one zero, their energies agreed within 0.13 meV per atom in nine of ten, but about one magnetic run in fifty ended in another state."}, "notes": ["A learned potential took the relaxation's first steps, and DFT finished it. No distortion of lower symmetry was looked for, except any that an order of spins or orbitals brings, so the crystal may be unstable against one.", "The states at the Fermi level are averaged over about 0.1 eV.", "The formation energy is relative to fcc Sr (ferromagnetic in r²SCAN, unlike the real metal; the moments lower that metal by about 8 meV per Sr atom) and hcp Zn."], "values": {"formation_energy_eV_per_atom": -0.204, "energy_above_hull_meV_per_atom": null, "cohesive_energy_eV_per_atom": 1.84, "band_gap_eV": 0.0, "states_at_fermi_level_per_eV_per_atom": 0.56, "unenhanced_sommerfeld_coefficient_mJ_per_K2_per_mol_of_atoms": 1.31, "density_g_per_cm3": 4.06, "volume_Å3_per_atom": 31.32, "magnetic_order": "antiferromagnetic", "kind_of_order_is_decided_in_this_method": true, "net_moment_μB_per_formula_unit": 0.0, "dimensions_of_bonding": 3, "is_polar": false, "nearest_neighbours_Å": {"Zn–Zn": 2.55, "Sr–Zn": 3.3}, "neighbours": {"Sr": "7 Zn (2 at 3.30, 1 at 3.42 and 4 at 3.50 Å) and 6 Sr (2 at 3.96 and 4 at 4.11 Å)", "Zn": "2 Zn at 2.55 Å (126° apart) and 7 Sr (2 at 3.30, 1 at 3.42 and 4 at 3.50 Å)"}, "lowest_mixture_of_other_formulas": [{"formula": "Sr5Zn6", "space_group": "Cmmm", "share_of_atoms": 0.786, "formation_energy_eV_per_atom": -0.207, "structure_is_from": "Alexandria"}, {"formula": "Sr2Zn", "space_group": "I4/mmm", "share_of_atoms": 0.214, "formation_energy_eV_per_atom": null, "structure_is_by_analogy": true}], "energy_above_that_mixture_meV_per_atom": -14}, "structure": {"cell": {"a": 4.905, "b": 11.244, "c": 4.544}, "sites": [["Sr", "4c", 0, 0.144, 0.25], ["Zn", "4c", 0, 0.4483, 0.25]], "relaxed_in": "r²SCAN", "before_relaxation": {"source": "a calculated one from the Alexandria database", "space_group": "Cmcm", "cell": {"a": 4.741, "b": 11.809, "c": 4.571}, "sites": [["Sr", "4c", 0, 0.1436, 0.25], ["Zn", "4c", 0, 0.4437, 0.25]]}}, "notes_on_the_results": {"notes": ["The hull is built from a list of measured and predicted phases of these elements, in the same method. Most of those were relaxed by a learned potential and then loosely by DFT, which in a few left the potential's cell as it was. Unlike the crystal, the competing phases and elements weren't searched for opposed orders of spins that no one atom holds, which could lower some of them.", "Each spin is spread over several atoms or lies between them. The spin density's absolute value adds up to 0.46 μB per formula unit, and the moments within atomic spheres, without their signs, to 0.05. The state that counts as parallel spins has a net moment of 0.15 μB per formula unit. DFT often gives a metal weak moments that the real one lacks, so this one's may not be real."]}, "run_times": {"relaxation_and_ground_state": ["The learned potential PET-MAD, first guess at the structure, which DFT may not use (4 atoms): 14 s on 4 vCPUs (AMD EPYC).", "r²SCAN single point, 9 runs: from 8 s (4 atoms, 420 k-points, light settings) to 43 s (4 atoms, 420 k-points, spin-polarised, light settings) on 4 vCPUs (AMD EPYC), summing to 2.8 min.", "r²SCAN single point, 2 runs (8 atoms, spin-polarised, light settings): 11 s (200 k-points) and 14 s (240 k-points) on 16 vCPUs (AMD EPYC).", "r²SCAN relaxation, 3 runs (4 atoms): from 15 s (336 k-points, spin-polarised, 6 steps) to 47 s (1,600 k-points, spin-polarised, 7 steps) on 16 vCPUs (AMD EPYC), summing to 85 s.", "r²SCAN single point, 19 runs (spin-polarised): from 7 s (4 atoms, 128 k-points, light settings) to 5.6 min (8 atoms, 800 k-points) on 4 vCPUs (Intel Xeon), summing to 17 min.", "r²SCAN single point, 2 runs (8 atoms, 2,080 k-points, spin-polarised): 86 to 90 s each on 16 vCPUs (Intel Xeon).", "r²SCAN relaxation (8 atoms, 168 k-points, spin-polarised, 5 steps): 2.1 min on 4 vCPUs (Intel Xeon).", "r²SCAN relaxation (8 atoms, 800 k-points, spin-polarised, 4 steps): 2.6 min on 16 vCPUs (Intel Xeon).", "r²SCAN single point with band energies (8 atoms, 800 k-points, bands at 272 k-points, spin-polarised): 9.7 min on 4 vCPUs (Intel Xeon).", "Together these used 4.1 vCPU-hours."]}}